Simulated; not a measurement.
{"formula": "SnAsTe3", "space_group": "R3m", "property": "relaxed structure and formation energy", "method": {"name": "r²SCAN+rVV10", "program": "dft", "known_error": "On layered crystals in our tests, it missed measured formation enthalpies by 0.08 eV per atom and volumes by 1.9% on average. Its competing phases and elements may have used any of our builds. Put on one zero, their energies agreed within 0.13 meV per atom in nine of ten, but about one magnetic run in fifty ended in another state."}, "notes": ["A learned potential took the relaxation's first steps, and DFT finished it. No distortion of lower symmetry was looked for, except any that an order of spins or orbitals brings, so the crystal may be unstable against one.", "The values with spin–orbit coupling rest on a further run, with no atom moved. All the others leave it out.", "The hull is built from a list of measured and predicted phases of these elements, in the same method. Most of those were relaxed by a learned potential and then loosely by DFT, which in a few left the potential's cell as it was.", "The states at the Fermi level are averaged over about 0.1 eV.", "A label such as Te1 counts that element's sites, in the structure's order.", "The formation energy is relative to grey Sn, grey As and trigonal Te.", "Our list of phases has no other structure of this formula, so none was compared."], "values": {"formation_energy_eV_per_atom": -0.095, "energy_above_hull_meV_per_atom": 26, "cohesive_energy_eV_per_atom": 2.9, "band_gap_eV": 0.0, "states_at_fermi_level_per_eV_per_atom": 0.47, "unenhanced_sommerfeld_coefficient_mJ_per_K2_per_mol_of_atoms": 1.1, "density_g_per_cm3": 6.41, "volume_Å3_per_atom": 29.85, "magnetic_order": "none", "formation_energy_with_spin_orbit_eV_per_atom": -0.091, "band_gap_with_spin_orbit_eV": 0.0, "states_at_fermi_level_with_spin_orbit_per_eV_per_atom": 0.46, "dimensions_of_bonding": 2, "is_polar": true, "nearest_neighbours_Å": {"As–Te": 2.85, "Sn–Te": 2.93}, "neighbours": {"Sn": "6 Te (3 at 2.93 and 3 at 3.14 Å) [SnTe₆ octahedron, angles 82 to 94°]", "As": "6 Te (3 at 2.85 and 3 at 3.00 Å)", "Te1": "3 Sn at 2.93 Å", "Te2": "3 As at 3.00 Å and 3 Sn at 3.14 Å", "Te3": "3 As at 2.85 Å"}, "lowest_mixture_of_other_formulas": [{"formula": "As2Te3", "space_group": "C2/m", "share_of_atoms": 0.5, "formation_energy_eV_per_atom": -0.007, "structure_is_from": "the Materials Project"}, {"formula": "Sn3Te4", "space_group": "R-3m", "share_of_atoms": 0.467, "formation_energy_eV_per_atom": -0.252, "structure_is_from": "Alexandria"}, {"formula": "Te", "share_of_atoms": 0.033}], "energy_above_that_mixture_meV_per_atom": 26}, "structure": {"cell": {"a": 4.131, "c": 30.296}, "sites": [["Sn", "3a", 0, 0, 0], ["As", "3a", 0, 0, 0.2061], ["Te", "3a", 0, 0, 0.3897], ["Te", "3a", 0, 0, 0.5995], ["Te", "3a", 0, 0, 0.8213]], "relaxed_in": "r²SCAN+rVV10", "before_relaxation": {"source": "a calculated one, made by putting other elements into a structure from the Materials Project or the Crystallography Open Database and relaxing it with the learned potential PET-OMat", "space_group": "R3m", "cell": {"a": 4.228, "c": 29.796}, "sites": [["Sn", "3a", 0, 0, 0], ["As", "3a", 0, 0, 0.2072], ["Te", "3a", 0, 0, 0.3905], ["Te", "3a", 0, 0, 0.5997], ["Te", "3a", 0, 0, 0.8224]]}}, "notes_on_the_results": {"notes": ["Through their 3 As, Te2 and Te3 each share edges with 3 Te, and corners with 9 Te (Te–As–Te 87 to 176°). That count leaves out Sn.", "The strongest bonds, judged by their lengths, form layers, and the shortest contact between those is Te–Te at 3.82 Å.", "No moments survive from a start with parallel spins."]}, "run_times": {"relaxation_and_ground_state": ["r²SCAN+rVV10 single point, 3 runs (5 atoms): from 5 s (338 k-points, light settings) to 21 s (338 k-points, spin-polarised, light settings) on 4 vCPUs, summing to 32 s.", "r²SCAN+rVV10 relaxation, 2 runs (5 atoms): 16 s (338 k-points, 7 steps) and 61 s (722 k-points, 6 steps) on 4 vCPUs.", "r²SCAN+rVV10 single point with band energies (5 atoms, 392 k-points, bands at 180 k-points): 28 s on 4 vCPUs (Intel Xeon 6975P-C).", "r²SCAN+rVV10 single point with density of states (5 atoms, 121 k-points, 968-point k-mesh for the density of states): 14 s on 4 vCPUs (Intel Xeon 6975P-C).", "r²SCAN+rVV10+SOC single point with density of states (5 atoms, 121 k-points, 968-point k-mesh for the density of states): 43 s on 4 vCPUs (Intel Xeon 6975P-C).", "Together these used 13 vCPU-minutes."]}}